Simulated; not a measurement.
{"formula": "Sr2IrO5", "space_group": "Pnma", "property": "band gap", "method": {"name": "HSE06, without phonons or spin–orbit coupling", "program": "dft", "known_error": "In our one test on a magnet of a 4d or 5d metal HSE06's gap was about 2 eV wider than the measured one, and in 44 magnetic insulators of 3d metals it missed by 0.7 eV on average."}, "notes": ["Spin–orbit coupling, which is left out, may change this gap.", "Coordinates of k are in the reciprocal axes of the conventional cell.", "The remaining notes are on the crystal's structure and ground state.", "The magnetic orders were compared without spin–orbit coupling, which is strong on Ir, and can change which is lowest.", "r²SCAN can choose the wrong magnetic order, or give one to a crystal that really has none."], "caution": "The crystal's structure or ground state is in some doubt; see the notes after the results.", "structure": {"cell": {"a": 7.161, "b": 5.487, "c": 11.016}, "sites": [["Sr", "4c", 0.0199, 0.25, 0.2136], ["Sr", "4c", 0.3316, 0.25, 0.9184], ["Ir", "4c", 0.3205, 0.25, 0.5614], ["O", "4a", 0, 0, 0], ["O", "4c", 0.2139, 0.25, 0.3971], ["O", "4c", 0.4581, 0.25, 0.7069], ["O", "8d", 0.1623, 0.0014, 0.6127]], "relaxed_in": "r²SCAN", "starting_structure": "a calculated one from the Alexandria database"}, "values": {"band_gap_eV": 1.96, "gap_type": "indirect", "valence_top_at": "zone-boundary point k = (0.5, 0.5, 0)", "conduction_bottom_at": "zone-boundary point k = (0, 0.5, 0.5)", "least_direct_gap_eV": 2.0, "least_direct_gap_at": "zone-boundary point k = (0, 0.5, 0.5)", "band_gap_with_spin_orbit_eV": null}, "ground_state": {"method": "r²SCAN", "program": "dft", "energy_above_hull_meV_per_atom": 2, "band_gap_eV": 0.78, "band_gap_with_spin_orbit_eV": 0.67, "magnetic_order": "antiferromagnetic"}, "notes_on_the_results": {"notes": ["HSE06 with spin–orbit coupling isn't set up here for magnets. The change that the coupling makes in r²SCAN would leave a gap of 1.85 eV, but what it does to this partly filled shell there needn't hold in HSE06.", "The remaining notes are on the crystal's structure and ground state.", "The ground state's band edges weren't searched for again with spin–orbit coupling, so its gap with that may be too wide."]}, "run_times": {"this_property": ["HSE06 single point with band energies (32 atoms, 16 k-points, bands at 3 k-points, spin-polarised): 2.6 min on 16 vCPUs (AMD EPYC)."]}}